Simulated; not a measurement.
{"formula": "Ta5W3", "space_group": "P4/mmm", "property": "electric field gradients and quadrupole couplings", "method": {"name": "r²SCAN", "program": "dft", "known_error": "In our tests on 74 crystals, 83 quadrupole couplings of various elements lay typically 10% from the measured ones, and within 25% four times in five, though small ones can be far off."}, "notes": ["Spin–orbit coupling is left out, which can move the gradients at and beside Ta and W. In our tests it moved some heavy elements' by next to nothing, and Bi's in Bi₂Se₃ by over half."], "caution": "Some of these results are doubtful; see the notes after them.", "structure": {"cell": {"a": 3.244, "c": 13.003}, "sites": [["Ta", "1a", 0, 0, 0], ["Ta", "2g", 0, 0, 0.244], ["Ta", "2h", 0.5, 0.5, 0.3788], ["W", "1b", 0, 0, 0.5], ["W", "2h", 0.5, 0.5, 0.1248]], "relaxed_in": "r²SCAN", "starting_structure": "a calculated one from the Open Quantum Materials Database"}, "values": {"sites": null}, "ground_state": {"method": "r²SCAN", "program": "dft", "energy_above_hull_meV_per_atom": 2, "magnetic_order": "none"}, "notes_on_the_results": {"notes": ["The gradients are for atoms at rest. Vzz is the tensor's principal value of largest size, in 10²¹ V/m², and η its asymmetry. C_Q is the size of eQVzz/h, for ¹⁸¹Ta, which has spin 7/2 and Q = +3170 mb (Stone, IAEA, INDC(NDS)-0833, 2021). A site's number counts its element's sites in the structure's order. None is given as a value, since a gradient at Ta didn't settle.", "At Ta1, Vzz = −5.16 along c and η = 0, so ¹⁸¹Ta has C_Q = 396 MHz and its highest NQR line at 84.8 MHz.", "At Ta2, Vzz = +2.53 along c and η = 0, so ¹⁸¹Ta has C_Q = 194 MHz and its highest NQR line at 41.5 MHz.", "The gradient at Ta3 didn't settle, since its Vzz of about −0.76 changes by 0.22 on a coarser mesh of k-points.", "By Löwdin's projections, Ta1's d orbitals hold 4.07 electrons, and dxy + dx²−y² − (dxz + dyz)/2 − dz² is −0.02, with z along the axis of Vzz; Ta2's d orbitals hold 4.11 electrons, and dxy + dx²−y² − (dxz + dyz)/2 − dz² is 0.00, with z along the axis of Vzz. These counts move charge from anions to cations, so they compare only between sites with like neighbours, and to about 0.03 electron. A positive imbalance makes Vzz more positive, but uneven p orbitals, which aren't counted, often outweigh it.", "Vzz at other sites: W1 +1.87, W2 +1.16. Vzz at W2 is unsure, since it changes much with the k-points.", "At another element's site that isn't called unsure, a coarser mesh of k-points may change the gradient by up to a quarter, or by 0.04 × 10²¹ V/m² where it is small."]}, "run_times": {"this_property": ["r²SCAN single point with electric field gradients (8 atoms, 2,888 k-points): 9 s on 16 vCPUs (AMD EPYC).", "r²SCAN single point with electric field gradients (8 atoms, 1,350 k-points): 21 s on 4 vCPUs (AMD EPYC).", "r²SCAN single point (8 atoms, 676 k-points): 15 s on 4 vCPUs (AMD EPYC).", "Together these used 4.8 vCPU-minutes."]}}